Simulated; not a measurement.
{"formula": "ScRe2", "space_group": "P6_3/mmc", "property": "surface energy and work function", "of": {"face": "(1 0 -1 1)", "terminations": ["Re, with ScRe at 0.40 Å beneath it as cut", "ScRe, with Sc at 0.69 Å beneath it as cut"]}, "method": {"name": "r²SCAN on a slab", "program": "dft", "known_error": "In our r²SCAN tests, work functions were 0.2 eV too low on average and up to 0.7 (37 faces of 16 crystals), and five elements' mean surface energies within 21% of measurement; compounds' are untested."}, "notes": ["The surface stress is rough: in our test on one face of a metal, it went from 0.8 to 1.9 N/m with the mesh and the thickness.", "The slab's two sides differ, so its energy and stress are their means, and any pair of numbers is in the order of the terminations.", "The slab is bare and stoichiometric. A learned potential (PET-OMat) chose its cut and starting positions, from which r²SCAN relaxed it, with its middle held. A reconstruction may have been missed, and no other thickness was tried.", "The values leave out spin–orbit coupling."], "values": {"mean_surface_energy_J_per_m2": 2.84, "work_function_eV": [3.54, 3.39], "mean_tensile_surface_stress_averaged_over_directions_N_per_m": 2.7, "outer_atoms_move_out_from_slab_middle_A": [{"Re": -0.17}, {"Sc": -0.18, "Re": -0.26}]}, "structure": {"cell": {"a": 5.267, "c": 8.557}, "sites": [["Sc", "4f", "1/3", "2/3", 0.0622], ["Re", "2a", 0, 0, 0], ["Re", "6h", 0.8283, 0.6566, 0.25]], "relaxed_in": "r²SCAN", "starting_structure": "a measured one from the Crystallography Open Database", "slab": {"atoms": 36, "thickness_A": 12.1, "surface_cell": {"a": 5.27, "b": 10.05, "gamma": 74.8}}}, "ground_state": {"method": "r²SCAN", "program": "dft", "energy_above_hull_meV_per_atom": 0, "magnetic_order": "none"}, "notes_on_the_results": {"notes": ["The cut breaks 33.3 Sc–Re (3.09 Å), 17.6 Re–Re (2.65 to 2.71 Å) and 9.8 Sc–Sc (3.21 to 3.22 Å) bonds per nm², for the two new faces together.", "Another cut of this face gives 2.84 J/m²."]}, "run_times": {"this_property": ["The learned potential PET-OMat, first guess at the structure, which DFT may not use (12 atoms): 8 s on 4 vCPUs (AMD EPYC).", "The learned potential PET-OMat, screening and relaxations of candidate slabs, 3 runs (at most 112 atoms): from 59 s (1 face) to 2.9 min (12 faces) on 16 vCPUs, summing to 5.0 min.", "r²SCAN relaxation in a fixed cell, 5 runs (cell with vacuum): from 19 s (24 atoms, 49 k-points, 6 steps) to 3.5 min (72 atoms, 16 k-points, 7 steps) on 16 vCPUs, summing to 7.7 min.", "r²SCAN single point, 9 runs: from 15 s (24 atoms, 121 k-points, cell with vacuum) to 2.0 min (72 atoms, 36 k-points, cell with vacuum) on 16 vCPUs, summing to 9.6 min.", "r²SCAN single point (12 atoms, 968 k-points): 27 s on 4 vCPUs (Intel Xeon).", "Together these used 6.0 vCPU-hours.", "These runs were for 5 cuts of its faces together."]}}